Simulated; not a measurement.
{"formula": "MgZnSe2", "space_group": "P-4m2", "property": "doping limits", "method": {"name": "r²SCAN+rVV10 supercells of the charged native defects, at one k-point, corrected for their size, and set against HSE06's band edges, with the energies of some that come near setting a limit from a larger supercell of 96 atoms", "program": "VASP 6.6.1, with our DFT code for the band edges and the permittivity, and pydefect 0.10.1 for the correction", "known_error": "Where two crystals' limits differed by 0.75 eV or more, the one with the lower value had reached the higher measured carrier density in 26 of 26 p-type pairs, mostly against three oxides, and 36 of 47 n-type ones, and in wide gaps the limits can be too hopeful by 0.7 eV or more."}, "notes": ["The limits are from vacancies of Mg, Zn and Se; interstitial Mg, Zn and Se; the antisites Se on Mg, Se on Zn, Mg on Se and Zn on Se. Net charges are in brackets, with any spin. With its electrons paired, each is taken at its usual charges, or, if it has none, at growing charges of both signs, up to one that is too great for it, and beyond 4 only as far as its ions' full charges lead. Unpaired electrons are tried where one of those states has a level for them. A listed state needn't be the defect's stable one anywhere in the gap, and at a high charge may include carriers that the host traps beside it. The supercell has 48 atoms, and its images lie 10.8 Å apart. There, at one mean-value k-point, away from Γ, VASP relaxed 67 defect structures with PBEsol, and then, with r²SCAN+rVV10, each defect's best at each charge that it held. A relaxation stops, often at its first step in the second functional, once it is predicted to gain under 4 meV more in the first or 8 meV in the second, and that gain is counted. One that runs out of steps may have up to 50 meV left. The size correction (after Kumagai and Oba) uses a static permittivity of 7.8 to 8.1 by axis.", "A limit is the Fermi level at which the first of these native defects costs nothing, and says nothing of whether a dopant dissolves or is shallow.", "The remaining notes are on the crystal's structure and ground state.", "The gap in r²SCAN+rVV10 is typically 20 to 30% too narrow, by our tests."], "caution": "Some of these results are doubtful; see the notes after them.", "structure": {"cell": {"a": 4.08, "c": 5.817}, "sites": [["Mg", "1a", 0, 0, 0], ["Zn", "1c", 0.5, 0.5, 0.5], ["Se", "2g", 0, 0.5, 0.2629]], "relaxed_in": "r²SCAN+rVV10", "starting_structure": "an ordered model of a disordered alloy, made by putting other elements into a structure from the Materials Project or the Crystallography Open Database and relaxing it with the learned potential PET-OMat"}, "values": {"host_band_gap_eV": 2.94, "p_type_limit_above_valence_band_eV": 0.03, "n_type_limit_below_conduction_band_eV": -0.11, "growth_for_these_limits": "the best for each doping"}, "ground_state": {"method": "r²SCAN+rVV10", "program": "our DFT code", "energy_above_hull_meV_per_atom": 30, "magnetic_order": "none"}, "notes_on_the_results": {"notes": ["Aligned by the mean electrostatic potential, HSE06's valence-band top lies 0.34 eV below r²SCAN+rVV10's, and its conduction-band bottom 0.18 eV above r²SCAN+rVV10's, whose gap is 2.42 eV with the supercell's settings. The chemical potentials are bounded by the crystal's competing phases, calculated in our DFT code with r²SCAN+rVV10 at 0 K. Any lower form of its own formula is ignored. These energies put the crystal 30 meV per atom above its competing phases of other formulas, which is within the functional's error, so it is taken as level with them, which narrows the chemical potentials' range or fixes them.", "With r²SCAN+rVV10, VASP also relaxed the defects that come within 0.2 eV of setting a limit in a larger supercell, of 96 atoms whose images lie 14.2 Å apart, and corrected them likewise. That changed their energies by −0.06 eV for interstitial Mg (2+), −0.02 eV for interstitial Zn (2+), −0.01 eV for Se on Mg (2+), −0.07 eV for the Mg vacancy (2−) and −0.05 eV for the Zn vacancy (2−). The results include those changes, while the structures and the other defects' energies are the first cell's. The first cell alone gave a p-type limit of 0.00 eV and an n-type limit of −0.15 eV. In our tests, doubling the cell once more moved such defects' pinning levels by 0.03 eV on average, either way, and by 0.16 at most.", "p-type limit: 0.03 eV, counted from the valence-band top into the gap. With the Fermi level there, interstitial Mg (2+) costs nothing. The mean of this limit and that from DD-RSH-CAM's edge is too near zero to tell whether p-type doping is hindered. This is with chemical potentials, counted from the elements at 0 K, of −2.88 eV for Mg, −1.59 eV for Zn and −0.07 eV for Se, in equilibrium with solid MgSe from the Materials Project, solid ZnSe from the Materials Project and solid MgSe₂ from the Materials Project.", "In that growth, with the Fermi level at the valence-band top, the formation energies, in the order in which the donors would pin it, are −0.06 eV for interstitial Mg (2+), 0.04 eV for interstitial Zn (2+), 0.35 eV for Se on Mg (2+), 0.62 eV for Se on Zn (2+), 0.95 eV for the Se vacancy (2+), 2.85 eV for Mg on Se (4+), 3.07 eV for Zn on Se (4+), 0.81 eV for Se on Mg (+, spin 1/2), 0.91 eV for Se on Zn (+, spin 1/2), 3.10 eV for Zn on Se (3+, spin 1/2), 3.36 eV for Mg on Se (3+, spin 1/2), 3.09 eV for Zn on Se (2+), 3.88 eV for Mg on Se (2+), 2.26 eV for interstitial Zn (+, spin 1/2), 2.61 eV for the Se vacancy (+, spin 1/2), 3.15 eV for interstitial Mg (+, spin 1/2), 4.57 eV for Zn on Se (+, spin 1/2) and 5.59 eV for Mg on Se (+, spin 1/2). Interstitial Mg (2+) has 4 Se at 2.47 Å.", "n-type limit: −0.11 eV, counted from the conduction-band bottom into the gap, and so inside the band. Only with the Fermi level there would the Mg vacancy (2−) cost nothing. In a gap this wide, the error in that edge leaves it open whether n-type doping is hindered. This is with chemical potentials, counted from the elements at 0 K, of −1.29 eV for Mg, 0.00 eV for Zn and −1.66 eV for Se, in equilibrium with elemental Zn, solid MgSe from the Materials Project and solid ZnSe from the Materials Project.", "In that growth, with the Fermi level at the conduction-band bottom, the formation energies, in the order in which the acceptors would pin it, are 0.22 eV for the Mg vacancy (2−), 0.28 eV for the Zn vacancy (2−), 2.45 eV for the Se vacancy (2−), 2.70 eV for interstitial Se (2−), 3.23 eV for Se on Mg (2−), 6.47 eV for Zn on Se (4−), 3.27 eV for Zn on Se (2−), 5.06 eV for Zn on Se (3−, spin 1/2), 7.57 eV for Mg on Se (4−), 1.92 eV for the Mg vacancy (−, spin 1/2), 5.93 eV for Mg on Se (3−, spin 1/2), 2.02 eV for the Zn vacancy (−, spin 1/2), 2.34 eV for the Se vacancy (−, spin 1/2), 5.12 eV for Mg on Se (2−), 2.87 eV for interstitial Se (−, spin 1/2), 2.91 eV for Zn on Se (−, spin 1/2), 3.99 eV for Se on Mg (−, spin 1/2) and 4.43 eV for Mg on Se (−, spin 1/2). Where a defect costs more at a greater charge, by these energies it never takes that charge with the Fermi level in the gap. For Se on Mg (4−) there is only a rough estimate from PBEsol, by which it would pin the Fermi level later. Around the Mg vacancy (2−), its 4 nearest Se (at first 2.55 Å away) move about 0.15 Å inwards.", "HSE06 often falls short in a gap this wide. DD-RSH-CAM, a hybrid whose exact exchange follows the crystal's screening in r²SCAN, puts the band edges 3.7 eV apart, by our DFT code and without spin–orbit coupling. With its edges in place of HSE06's, the same defects would give a p-type limit of 0.43 eV and an n-type limit of 0.27 eV. In our tests on four oxides and nitrides, published n-type limits lay within about 0.2 eV of DD-RSH-CAM's, and three p-type ones between the two hybrids'.", "Se on Mg (4+), Se on Mg (3+), Se on Zn (4+) and Se on Zn (3+) are left out, since each doesn't hold that charge here, and takes electrons from the valence band or from distant atoms. Whether a defect holds a charge was tested only in PBEsol or r²SCAN, so a state that is left out might be held with the Fermi level between r²SCAN's band edge and HSE06's. The p-type limit lies beyond r²SCAN's own band edge, so such a state could pin the Fermi level sooner. A hole or an electron in a wide orbital that is made of a band's own states is taken to move with that band's edge from r²SCAN to HSE06. The formation energies above include that change, which is 0.18 eV for interstitial Mg (+, spin 1/2) and 0.18 eV for Zn on Se (3−, spin 1/2).", "The remaining notes are on the crystal's structure and ground state.", "Another structure of this formula, one from Alexandria in space group Pna2_1, lies 6 meV per atom below the crystal."]}, "run_times": {"this_property": ["Our DFT code, r²SCAN single point, 2 runs (4 atoms): 5 s (96 k-points) and 6 s (392 k-points) on 4 vCPUs (AMD EPYC).", "Our DFT code, r²SCAN single point with band energies, 3 runs (4 atoms): from 4 s (96 k-points, bands at 3 k-points) to 8 s (96 k-points, bands at 78 k-points) on 4 vCPUs (AMD EPYC), summing to 17 s.", "Our DFT code, HSE06 single point with band energies (4 atoms, 108 k-points, bands at 1 k-point): 15 s on 16 vCPUs (AMD EPYC).", "Our DFT code, r²SCAN DFPT Γ-point phonons, permittivity and Born charges with their ground state (4 atoms, 150 k-points, further k-points of its own for the field's response): 31 s on 4 vCPUs (AMD EPYC).", "pydefect, finite-size charge corrections, 108 runs: 2 to 3 s each on 4 vCPUs, summing to 3.7 min.", "Our DFT code, r²SCAN DFPT permittivity and Born charges with their ground state (4 atoms, 150 k-points, further k-points of its own for the field's response): 29 s on 4 vCPUs (AMD EPYC).", "Our DFT code, RPA@r²SCAN dielectric matrix at one q-point with its ground state (4 atoms, 4 k-points, 869 empty bands, 150 eV screening cutoff): 8 s on 4 vCPUs (AMD EPYC).", "Our DFT code, DD-RSH-CAM single point (4 atoms, 108 k-points): 15 s on 16 vCPUs (AMD EPYC).", "Our DFT code, DD-RSH-CAM's screened stand-in single point with band energies (4 atoms, 108 k-points, bands at 1 k-point): 17 s on 16 vCPUs (AMD EPYC).", "Its runs, timed or not, include those on the perfect crystal, and any on an element, but not those behind its hull of competing phases."]}}